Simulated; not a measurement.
{"formula": "TbNi2Ge2", "space_group": "I4/mmm", "property": "relaxed structure and formation energy", "method": {"name": "r²SCAN", "program": "our DFT code", "known_error": "On compounds of trivalent lanthanides with 4f in the core in our tests, it missed measured volumes by 1.5% and five formation enthalpies by 0.1 eV per atom on average. Its competing phases and elements may have used one too. Put on one zero, their energies agreed within 0.13 meV per atom in nine of ten, but about one magnetic run in fifty ended in another state."}, "notes": ["A learned potential took the relaxation's first steps, and DFT finished it. No distortion of lower symmetry was looked for, except any that an order of spins or orbitals brings, so the crystal may be unstable against one.", "The hull is built from a list of measured and predicted phases of these elements, in the same method. Most of those were relaxed by a learned potential and then loosely by DFT, which in a few left the potential's cell as it was.", "The states at the Fermi level are averaged over about 0.1 eV.", "The formation energy is relative to hcp Tb (taken without spin, though weak 5d moments would lower it by about 20 meV per atom), ferromagnetic fcc Ni and diamond Ge.", "Tb is calculated as trivalent, with its 4f electrons held in the core, so their moment and levels are left out. Its PAW file is pslibrary's, regenerated with an added f projector that was set by agreement with VASP.", "Holding 4f in the core leaves false steps in formation energy from one lanthanide to the next. The energy above the hull mostly cancels these steps. A frozen 4f shell overstates the lanthanides' contraction. In our r²SCAN tests against measured cells, insulators' volumes were typically 2% too large with Pr or Nd and 1 to 2% too small with Dy to Tm, against 0.5% too large with Y, La or Lu."], "caution": "Some of these results are doubtful; see the notes after them.", "values": {"formation_energy_eV_per_atom": -0.728, "energy_above_hull_meV_per_atom": 0, "band_gap_eV": 0.0, "states_at_fermi_level_per_eV_per_atom": 0.61, "unenhanced_sommerfeld_coefficient_mJ_per_K2_per_mol_of_atoms": 1.45, "density_g_per_cm3": 8.8, "volume_Å3_per_atom": 15.92, "magnetic_order_without_4f_moments": "none", "dimensions_of_bonding": 3, "is_polar": false, "nearest_neighbours_Å": {"Ni–Ge": 2.34, "Tb–Ge": 3.13}, "neighbours": {"Tb": "8 Ge at 3.13 Å and 8 Ni at 3.16 Å [2 more Ge at 3.60 Å]", "Ni": "4 Ge at 2.34 Å, 4 Ni at 2.86 Å and 4 Tb at 3.16 Å", "Ge": "4 Ni at 2.34 Å, 1 Ge at 2.52 Å and 4 Tb at 3.13 Å [1 more Tb at 3.60 Å]"}, "lowest_mixture_of_other_formulas": [{"formula": "TbNi3Ge2", "space_group": "C2/m", "share_of_atoms": 0.6, "formation_energy_eV_per_atom": -0.63, "structure_is_from": "Alexandria"}, {"formula": "TbNiGe2", "space_group": "Cmcm", "share_of_atoms": 0.4, "formation_energy_eV_per_atom": -0.765, "structure_is_from": "the Materials Project"}], "energy_above_that_mixture_meV_per_atom": -44}, "structure": {"cell": {"a": 4.046, "c": 9.722}, "sites": [["Tb", "2a", 0, 0, 0], ["Ni", "4d", 0, 0.5, 0.25], ["Ge", "4e", 0, 0, 0.3703]], "relaxed_in": "r²SCAN", "before_relaxation": {"source": "a calculated one from the Materials Project", "space_group": "I4/mmm", "cell": {"a": 4.046, "c": 9.702}, "sites": [["Tb", "2a", 0, 0, 0], ["Ni", "4d", 0, 0.5, 0.25], ["Ge", "4e", 0, 0, 0.3704]]}}, "measured": ["The measured magnetic order of its Tb atoms is antiferromagnetic, at low temperature (quoted by Schmiedeshoff et al., arXiv:cond-mat/0610586, 2006). The calculation holds the 4f electrons of Tb in the core, and so leaves out their moments.", "The measured Néel temperature of its Tb atoms is 16.7 K (quoted by Schmiedeshoff et al., arXiv:cond-mat/0610586, 2006). The calculation holds the 4f electrons of Tb in the core, and so leaves out their moments.", "The measured direction of the moments of its Tb atoms is along c (quoted by Schmiedeshoff et al., AIP Conference Proceedings, 2006). The calculation holds the 4f electrons of Tb in the core, and so leaves out their moments.", "A real order can be non-collinear, or repeat over a longer distance than any of the few arrangements that are calculated."], "notes_on_the_results": {"notes": ["Another structure of this formula, one built by analogy with a form of TbPt₂Ge₂, in space group P4/nmm, lies 5 meV per atom above the crystal, which counts as a tie, and has nearly the same volume.", "The relaxed crystal is itself among the listed phases, one from the Materials Project, and the Materials Project or the COD lists a sample in its space group.", "No lower state came from starting with parallel or opposed spins. The first, coarse run had moments, which died in the relaxation."]}, "run_times": {"relaxation_and_ground_state": ["The learned potential PET-OMat, first guess at the structure, which DFT may not use (5 atoms): 6 s on 4 vCPUs (AMD EPYC).", "Our DFT code, r²SCAN single point, 13 runs: from 7 s (5 atoms, 392 k-points, light settings) to 26 s (10 atoms, 216 k-points, spin-polarised, light settings) on 4 vCPUs, summing to 3.1 min.", "Our DFT code, r²SCAN relaxation, 3 runs (5 atoms): from 18 s (1,125 k-points, 4 steps) to 24 s (512 k-points, spin-polarised, 5 steps) on 4 vCPUs, summing to 63 s.", "Our DFT code, r²SCAN single point with band energies (5 atoms, 576 k-points, bands at 284 k-points): 20 s on 4 vCPUs (AMD EPYC).", "Together these used 18 vCPU-minutes."]}}